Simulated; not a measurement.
{"formula": "In3GaO6", "space_group": "Ia-3", "property": "point defect", "of": {"defect": "Ga on In's site"}, "method": {"name": "r²SCAN supercell at one k-point, searched from several starting structures in PBEsol, corrected for its size, and set against HSE06's band edges", "program": "VASP 6.6.1, with our DFT code for the band edges and the permittivity, and pydefect 0.10.1 for the correction", "known_error": "This sort of defect wasn't checked systematically, but donors' levels deeper than 0.1 eV were 0.4 eV from measured ones on average, and anion vacancies' 0.6 eV; formation energies were 0.5 eV off for Schottky and Frenkel pairs, nearly all in halides, and a like calculation of neutral oxygen vacancies was 0.8 eV off."}, "notes": ["The remaining notes are on the crystal's structure and ground state.", "The gap of an oxide of Zn, Cd, In or tetravalent Sn in r²SCAN is often half the real one."], "caution": "Some of these results are doubtful; see the notes after them.", "structure": {"cell": {"a": 9.935}, "sites": [["In", "24d", 0.2864, 0, 0.25], ["Ga", "8a", 0, 0, 0], ["O", "48e", 0.0868, 0.1331, 0.6291]], "relaxed_in": "r²SCAN", "starting_structure": "an ordered model of a disordered alloy, made by putting other elements into a structure from the Materials Project or the Crystallography Open Database and relaxing it with the learned potential PET-OMat"}, "values": {"host_band_gap_eV": 2.75, "stable_charges": [2, 0], "further_charges_may_be_stable": true, "transition_levels": [{"charges": "+2/0", "above_valence_band_eV": 0.59, "below_conduction_band_eV": 2.16}], "formation_energy_with_fermi_level_at_valence_band_top_eV": {"+2": -0.86, "0": 0.31}, "formation_energy_with_fermi_level_in_mid_gap_eV": 0.31, "growth_for_these_energies": {"favours_the_defect": "most", "chemical_potentials_from_elements_at_0_K_eV": {"Ga": -0.6, "In": 0.0}, "in_equilibrium_with": ["the phases into which the crystal would decompose, in its place", "solid InGaO₃ from the Materials Project"]}}, "ground_state": {"method": "r²SCAN", "program": "our DFT code", "energy_above_hull_meV_per_atom": 39, "magnetic_order": "none"}, "notes_on_the_results": {"notes": ["Charges from +2 to −2 were calculated, in a supercell of 80 atoms whose images lie 9.9 Å apart. There, at one mean-value k-point, away from Γ, VASP relaxed 14 defect structures with PBEsol, and then, with r²SCAN, the best at each charge that the defect held. A relaxation stops, often at its first step in the second functional, once it is predicted to gain under 4 meV more in the first or 8 meV in the second, and that gain is counted. One that runs out of steps may have up to 50 meV left. The size correction (after Kumagai and Oba) uses a static permittivity of 11.2.", "Aligned by the mean electrostatic potential, HSE06's valence-band top lies 0.74 eV below r²SCAN's, and its conduction-band bottom 0.23 eV above r²SCAN's, whose gap is 1.78 eV with the supercell's settings. Unless it is said below, a deep level stays put while those edges move, so its depth changes by that edge's shift.", "The level (+2/0) takes more than one electron at once, but there the charge +1 lies 0.02 eV higher with its hole self-trapped (and its self-interaction taken out), so near that a negative U isn't shown.", "At a charge of 0, it has 6 O at 2.01 to 2.10 Å, where In had 6 O at 2.13 to 2.22 Å. At a charge of +2, it has 6 O at 1.93 to 2.10 Å, where In had 6 O at 2.13 to 2.22 Å, and lies 0.3 Å off the site, and 2 O atoms have moved 0.6 to 0.7 Å off their sites.", "These energies put the crystal 39 meV per atom above its competing phases of other formulas, so it is taken as level with them, which narrows the chemical potentials' range or fixes them.", "The following capture's numbers are only for information, and aren't settled, since one of its two states is never stable. At a charge of +1 the defect can capture an electron from the conduction-band bottom, which frees 2.18 eV. The atoms then move, by 1.9 amu^½ Å in mass-weighted distance, and give 0.90 eV to phonons, so the emission peaks at 1.28 eV. Of that relaxation, 0.27 eV is the correction for the cell's size, mostly for the ions' polarisation beyond it. The motion and its forces are only those within the cell. By the forces that set off that motion, the phonons' mean energy is 54 meV, and so the Huang–Rhys factor is 17. That makes the band 0.52 eV wide at half its height in the cold, and 0.59 eV at 300 K. The two states' parabolas cross 0.45 eV up, which is the classical barrier to capture without light. Any error in HSE06's gap passes into these energies. This capture is at the level (+1/0), 0.57 eV above the valence-band top and 2.18 eV below the conduction-band bottom. That isn't among the levels above, since the state at a charge of +1 misses being stable by 0.02 eV where it comes nearest. In that state the hole traps itself. It is shared by two O, which close from 2.70 to 2.45 Å and hold 36% of its orbital each.", "With the Fermi level at the valence-band top, the formation energy is −0.25 eV at a charge of +1. By these runs that charge is never stable.", "O₂ is taken as no richer than at 1000 K and 1 bar, and all else is at 0 K. With the Fermi level less than 0.43 eV above the valence-band top its energy is below zero, so it would form until it had pushed the Fermi level back.", "The level (+2/0) lies inside r²SCAN's own valence band, and would leave the gap if it moved with that edge to HSE06's. By this method, but for the move of the valence-band top to HSE06's, the last hole at a charge of +2 is bound hardly more deeply, if at all, than one that traps itself in the perfect crystal, which gains 0.35 eV with its self-interaction avoided. So it may belong or pass to the host, and that charge may not be stable. An electron that might trap itself beside it wasn't sought. This Ga has no valence electron left to give once the defect's charge is 0, so at +2 the further holes are on the host's atoms, some of which may have formed a new bond. Only the nearest neighbours are listed, so longer bonds may be left out. HSE06 often makes so wide a gap too narrow, by a few tenths of an eV or, in the widest, by over 2 eV, so levels may lie further from one edge or both than is given, and one just inside the true gap may be missed. The edges' error also passes into the formation energies of charged states, and of those with a shallow or localised carrier.", "The remaining notes are on the crystal's structure and ground state.", "Another structure of this formula, one from Alexandria in space group R-3, lies 19 meV per atom below the crystal."]}, "run_times": {"this_property": ["Our DFT code, r²SCAN single point (40 atoms, 3×3×3 k-mesh): 15 s on 4 vCPUs (Intel Xeon Platinum 8259CL).", "Our DFT code, HSE06 single point with band energies (40 atoms, 3×3×3 k-mesh, bands at 2 k-points): 2.5 min on 16 vCPUs (AMD EPYC).", "Our DFT code, r²SCAN single point with band energies (40 atoms, 32 k-points, bands at 4 k-points): 28 s on 4 vCPUs (AMD EPYC).", "Our DFT code, r²SCAN DFPT Γ-point phonons, permittivity and Born charges with their ground state (40 atoms, 32 k-points, 32-point k-mesh for the density and further k-points of its own for the field's response): 2.5 min on 16 vCPUs (AMD EPYC).", "pydefect, finite-size charge corrections, 20 runs: 2 to 6 s each on 4 vCPUs (AMD EPYC), summing to 58 s.", "Its runs, timed or not, include those on the perfect crystal, and any on an element, but not those behind its hull of competing phases."]}}